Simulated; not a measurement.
{"property": "core-level binding energies and their shifts (XPS)", "surface": "bare Mo(110)", "species": "GeCl4 (germanium tetrachloride), after a reaction on the surface. It is split into Ge (bonded to the surface's Mo) and 4 × Cl (bonded to the surface's Mo). Within the adsorbate 4 Ge–Cl bonds opened.", "structure_from": "r²SCAN+rVV10 in our DFT code relaxed it, after a search with a learned potential. That search was for the whole adsorbate and met this product on the way, so other products may lie lower, and the barrier to it wasn't calculated. In that functional it lies at -8.81 eV from the clean slab and the free adsorbate.", "series": ["Core levels of the products of the adsorption of the compounds MCl4 on bare Mo(110), changing the central atom M", "Core levels of the products of the adsorption of GeCl4 on the close-packed faces of bare metals, changing the metal", "Core levels of the products of the adsorption of GeCl4 on the metals, nitrides and oxides that meet in selective deposition, changing the surface"], "slab": "The slab was cut from the bulk crystal, with 4 atomic layers. The lowest 2 are held at the bulk's places. Here its cell has 64 Mo, Ge and 4 Cl in all, on 1.12 nm², which makes 0.89 of the added species per nm².", "definition": "A binding energy is the energy that takes one electron out of that atom's core shell, with the other electrons relaxed and the nuclei held, as in the main line of an X-ray photoelectron spectrum (XPS). It counts from the Fermi level. For a shift from a gas, the clean face's work function is added. A shift is this line less the other, so that a positive one is a higher binding energy. Its initial-state part is the change in the depth of the shell's Kohn–Sham level without a hole, and its final-state part is the rest, which is negative where the hole is better screened. Satellites, multiplets and vibrations are left out.", "method": "Plane-wave PAW DFT in VASP 6.6.1, in r²SCAN, RPBE and PBEsol, all on that one structure, with a cutoff of 450 eV, real-space projectors, Gaussian smearing of 0.15 eV, a Γ-centred 3×3 mesh, and the Coulomb kernel cut off across the vacuum. The PAW files are Mo_sv, Ge_d and Cl_GW. Each energy is the difference of two self-consistent total energies, with and without the hole (ΔSCF). The hole is spherical and has no spin, and the rest of the core is frozen. The runs have no spin. The electron goes to the Fermi level. Our own classical correction, for a charge and its mirror image with the calculated dipole, takes out the repulsion of the hole's periodic images. Ge's 3d shell is in the valence, so a hole in its 3p shell stands in for one in 3d. Charges are Bader's, from critic2, and count the hole's own. They're only a rough guide to a shift, since a hole makes its atom's basin swell, and the border between two atoms of one element moves easily. So a species' gain of Bader electrons overstates what the hole draws from the slab, most of all where its atom is bonded to the surface. A bond here is a distance within about 0.4 Å of the sum of two covalent radii.", "scale": "The calculation gives only differences, so each functional is made to match one measured line of each element, which no shift depends on: Ge 3d5/2 at 36.85 eV in GeH4 gas (our estimate from the unresolved doublet's 36.9 eV in Perry and Jolly, 1973, on a later calibration); Cl 2p3/2 at 207.39 eV in HCl gas (as given by Beach, 1985); Mo 3d5/2 at 227.9 eV from the Fermi level in molybdenum (as given by the X-Ray Data Booklet).", "known_errors": "Our lab check was on faces of metals, clean and with atoms or small molecules. r²SCAN missed 19 measured shifts of the substrate's own top atoms by 0.07 eV on average, or 20% of their mean size (RPBE by 0.06 eV and PBEsol by 0.06 eV), and by 0.1 at most, and had the right sign in 15 of the 15 of 0.2 eV or more. It missed 34 binding energies by 0.20 eV on average, or 0.05% (RPBE by 0.26 eV and PBEsol by 0.27 eV), and by 0.7 at most. In a change of those from one species or surface to another it missed by 0.29 eV, or 23% of the changes' mean size. That met our own marks. It had no case like this one, with such a species on this sort of substrate, so these values' errors may be larger. On the molecules by which we chose the PAW files, r²SCAN's shifts differed on average from those of all-electron PySCF, whose whole core relaxes, by 0.04 eV for Ge (1%; 5 molecules; 0.10 eV in the final-state part alone), 0.09 eV for Cl (3%; 7 molecules; 0.03 eV in the final-state part alone) and 0.17 eV for Mo (3%; 4 molecules; 0.04 eV in the final-state part alone). In tests on Al, Cu or Ru, a line moved by 0.02 eV on average and 0.07 at most with the holes twice as far apart, at the same coverage (6 holes, in PBEsol); by 0.01 eV on average and 0.02 at most with a finer k-mesh (6 holes, in PBEsol); by 0.04 eV on average and 0.14 at most with a cutoff of 600 eV and exact projectors (6 holes, in r²SCAN). At the top of a tall species the holes' distance moved one by 0.11 eV. No thicker slab of a metal was tested. No shift of a surface species from a free molecule was checked against measurements, and such a one also has the error of the face's vacuum level. The lines are for this coverage, and include the field of the species in the other cells. In three PBEsol tests outside metals, a quarter of the coverage moved a line by 0.14 to 0.37 eV, or 14 to 27% of the species' change to the vacuum level. A line also depends on its structure: bonds 0.02 Å shorter moved one molecule's Hf 4f by 0.22 eV.", "substrate": {"about": "Its own lines are of a hole in a supercell of 64 atoms of the bulk crystal, at the slab's calculated lattice. The scales' crystals have lattices of their own, so even a pure metal's line can differ a little from the one that sets its scale.", "binding_energy_eV": {"Mo 3d5/2": {"r²SCAN": 227.9, "RPBE": 227.9, "PBEsol": 227.9}}, "clean_face's_work_function_eV": {"r²SCAN": 4.63, "RPBE": 4.45, "PBEsol": 4.74}, "work_function_with_the_species_in_r²SCAN_eV": 4.58}, "lines": [{"line": "Ge 3d5/2", "atom": "Ge1", "which_is": "Ge, bonded to 4 Mo of the surface", "atoms_like_it_with_itself": 1, "bond_lengths_ang": {"surface Mo": [2.49, 2.55, 2.82, 2.84]}, "height_over_the_clean_face's_outermost_heavy_atom_ang": 1.9, "binding_energy_eV": {"r²SCAN": 27.8, "RPBE": 28.03, "PBEsol": 28.08}, "shifts": [{"from": "free GeCl4's Ge bonded to 4 Cl", "eV": {"r²SCAN": -6.98, "RPBE": -6.75, "PBEsol": -6.44}, "initial-state_part_in_r²SCAN_eV": -3.52, "final-state_part_in_r²SCAN_eV": -3.46}], "in_r²SCAN": {"bader_charge_without_and_with_the_hole_e": [-0.29, -0.55], "species'_gain_of_bader_electrons_with_the_hole": 1.25, "correction_for_the_hole's_images_already_included_eV": 0.0}}, {"line": "Cl 2p3/2", "atom": "Cl2", "which_is": "Cl, bonded to 3 Mo of the surface", "atoms_like_it_with_itself": 4, "bond_lengths_ang": {"surface Mo": [2.51, 2.56, 2.59]}, "height_over_the_clean_face's_outermost_heavy_atom_ang": 1.9, "binding_energy_eV": {"r²SCAN": 199.29, "RPBE": 199.33, "PBEsol": 199.37}, "shifts": [{"from": "free GeCl4's Cl bonded to Ge", "eV": {"r²SCAN": -2.6, "RPBE": -2.63, "PBEsol": -2.4}, "initial-state_part_in_r²SCAN_eV": 0.36, "final-state_part_in_r²SCAN_eV": -2.96}], "in_r²SCAN": {"bader_charge_without_and_with_the_hole_e": [-0.64, -0.11], "species'_gain_of_bader_electrons_with_the_hole": 0.53, "range_of_the_like_atoms'_initial-state_shifts_from_this_one_eV": [-0.03, 0.13], "correction_for_the_hole's_images_already_included_eV": -0.01}}, {"line": "Mo 3d5/2", "atom": "Mo3", "which_is": "surface Mo bonded to 10 Mo, and to Cl and Ge of the species", "atoms_like_it_with_itself": 3, "bond_lengths_ang": {"Mo": "2.65 to 3.18", "species Cl": [2.55], "species Ge": [2.84]}, "height_over_the_clean_face's_outermost_heavy_atom_ang": 0.1, "binding_energy_eV": {"r²SCAN": 227.84, "RPBE": 227.83, "PBEsol": 227.84}, "shifts": [{"from": "the substrate's own line", "eV": {"r²SCAN": -0.05, "RPBE": -0.07, "PBEsol": -0.06}, "initial-state_part_in_r²SCAN_eV": 0.06, "final-state_part_in_r²SCAN_eV": -0.11}], "in_r²SCAN": {"bader_charge_without_and_with_the_hole_e": [0.27, -0.18], "range_of_the_like_atoms'_initial-state_shifts_from_this_one_eV": [-0.05, 0.03], "correction_for_the_hole's_images_already_included_eV": 0.0}}, {"line": "Mo 3d5/2", "atom": "Mo4", "which_is": "surface Mo bonded to 10 Mo, and to Cl of the species", "atoms_like_it_with_itself": 9, "bond_lengths_ang": {"Mo": "2.64 to 3.16", "species Cl": [2.56]}, "height_over_the_clean_face's_outermost_heavy_atom_ang": 0.0, "binding_energy_eV": {"r²SCAN": 227.7, "RPBE": 227.69, "PBEsol": 227.7}, "shifts": [{"from": "the substrate's own line", "eV": {"r²SCAN": -0.2, "RPBE": -0.21, "PBEsol": -0.2}, "initial-state_part_in_r²SCAN_eV": -0.04, "final-state_part_in_r²SCAN_eV": -0.16}], "in_r²SCAN": {"bader_charge_without_and_with_the_hole_e": [0.14, -0.28], "range_of_the_like_atoms'_initial-state_shifts_from_this_one_eV": [-0.04, 0.06], "correction_for_the_hole's_images_already_included_eV": 0.0}}, {"line": "Mo 3d5/2", "atom": "Mo5", "which_is": "surface Mo bonded to 10 Mo, and to Ge of the species", "atoms_like_it_with_itself": 1, "bond_lengths_ang": {"Mo": "2.62 to 3.27", "species Ge": [2.49]}, "height_over_the_clean_face's_outermost_heavy_atom_ang": 0.0, "binding_energy_eV": {"r²SCAN": 227.63, "RPBE": 227.62, "PBEsol": 227.62}, "shifts": [{"from": "the substrate's own line", "eV": {"r²SCAN": -0.27, "RPBE": -0.28, "PBEsol": -0.28}, "initial-state_part_in_r²SCAN_eV": -0.25, "final-state_part_in_r²SCAN_eV": -0.02}], "in_r²SCAN": {"bader_charge_without_and_with_the_hole_e": [0.03, -0.44], "correction_for_the_hole's_images_already_included_eV": 0.0}}], "agreement_of_the_functionals": {"shifts_whose_sign_they_agree_on": 4, "shifts_whose_sign_they_disagree_on": 0, "other_shifts_within_0.1_eV_of_zero_in_one_or_more": 1, "their_mean_span": "0.16 eV, or 8% of the shifts' mean size"}, "clean_face's_top_atoms'_binding_energies_in_r²SCAN_eV": ["Mo bonded to 10 Mo, 0.0 Å deep: 227.71", "Mo bonded to 14 Mo, 2.1 Å deep: 228.03"], "structure": {"about": "In Å, with z along the outward normal. The atoms with lines are numbered, and the rest of the species and the slab's nearest atoms follow.", "cell_ang": [[10.891, 0.0, 0.0], [-3.63, 10.268, 0.0], [0.0, 0.0, 19.0]], "atoms": ["Ge1 0.00 0.00 0.00", "Cl2 3.93 -4.82 0.00", "Mo3 -1.80 1.15 -1.86", "Mo4 5.37 -3.98 -1.94", "Mo5 0.84 1.28 -1.96", "Cl -2.56 -2.38 -0.02", "Cl 3.44 -0.54 0.01", "Cl -3.24 2.15 0.00", "Mo 4.55 -1.44 -1.97", "Mo -3.76 -1.35 -1.94", "Mo -2.78 -3.99 -1.93", "Mo 2.60 -3.92 -1.93", "Mo -4.56 1.17 -1.95", "Mo -2.80 3.75 -1.93", "Mo -0.98 -1.43 -1.87", "Mo 3.55 1.19 -1.89", "Mo 3.60 -6.49 -1.95", "Mo 1.77 2.47 -4.11", "Mo 4.48 -5.23 -4.08", "Mo 1.70 -1.35 -1.80", "Mo -0.05 -0.11 -4.09", "Mo 6.32 -2.68 -4.11", "Mo -2.77 -0.11 -4.07", "Mo -0.98 2.46 -4.09", "Mo 6.36 -6.60 -1.96", "Mo 3.56 -2.67 -4.06", "Mo 7.20 -5.25 -4.10", "Mo 2.67 -0.10 -4.06", "Mo -3.68 2.45 -4.07", "Mo 8.96 -6.46 -1.93"]}, "run_times": ["the ground state of a slab in VASP, in PBEsol and then RPBE and then r²SCAN (69 atoms): 2,476 s on 16 vCPUs (AMD EPYC).", "a core hole of a slab in VASP, in PBEsol and then RPBE and then r²SCAN, 5 runs (69 atoms): 1,908 to 4,151 s each on 16 vCPUs (AMD EPYC, Intel Xeon)."]}